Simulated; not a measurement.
{"formula": "Ti2AgN", "space_group": "R-3m", "property": "orbital make-up of the electronic states", "method": {"name": "r²SCAN, with Löwdin's projections of the states", "program": "our DFT code", "known_error": "In our tests on 61 crystals, our DFT code and VASP agreed within 0.05 eV on a centre and 1 point on a share nine times in ten, but another choice of orbitals often changes a share by 10 to 60% of itself, and typically moves a centre by 0.1 eV, or by 0.3 for an early metal's d and 0.7 for a metal's p."}, "notes": ["Our DFT code projects the states on free atoms' orbitals, made orthogonal by Löwdin's method, and our own script averages over energy, so counts and shares are approximate.", "A shell's centre is the mean energy of the middle 80% of its filled states, over all its element's atoms, and its marks are the means around their 10% and 90% points. Its count includes its share of the bonds, so a formally empty shell has one too.", "What a shell has below the lowest energy that is counted, as in the 2s bands of N, O and F, is left out, so its count can be short.", "Energies are from the Fermi level, and states are counted down to −12 eV. A shell may have gaps between its marks, so its centre is a mean and needn't be a level. Weight in a distant band can pull a mark far out, and the centre too.", "Densities of states are of both spins, and are converged to about 5%, except beside narrow peaks and in dips. Those at the Fermi level are averaged over about 0.1 eV, so beside a steep edge they take in its tail.", "The rest of the states lies in shells that aren't named, such as most elements' outer s, or in no orbital, as between the atoms. Most metals' empty p shells aren't projected on, so their neighbours' counts and shares take in part of that weight."], "structure": {"cell": {"a": 3.01, "c": 20.764}, "sites": [["Ti", "6c", 0, 0, 0.2209], ["Ag", "3a", 0, 0, 0], ["N", "3b", 0, 0, 0.5]], "relaxed_in": "r²SCAN", "starting_structure": "a calculated one from the Alexandria database"}, "values": {"filled_shells": {"Ti 3d": {"electrons_per_atom": 2.7, "centre_eV": -2.36, "lower_mark_eV": -6.0, "upper_mark_eV": -0.3}, "Ag 4d": {"electrons_per_atom": 9.8, "centre_eV": -4.78, "lower_mark_eV": -5.6, "upper_mark_eV": -3.8}, "N 2p": {"electrons_per_atom": 4.1, "centre_eV": -5.67, "lower_mark_eV": -6.8, "upper_mark_eV": -4.7}}, "states_at_the_fermi_level_per_eV_per_atom": 0.28, "mean_states_per_eV_per_atom_in_ranges_from_the_fermi_level": {"−1.5 to 0 eV": 0.69, "−0.3 to 0 eV": 0.57, "0 to 0.3 eV": 0.46, "0 to 1.5 eV": 0.62}, "shares_at_the_fermi_level_percent": {"Ti 3d": 83, "Ag 4d": 4, "N 2p": 3, "the rest": 10}, "states_at_the_fermi_level_per_eV_per_atom_of_its_element": {"Ti 3d": 0.47, "Ag 4d": 0.048, "N 2p": 0.031}}, "ground_state": {"method": "r²SCAN", "program": "our DFT code", "energy_above_hull_meV_per_atom": 77, "magnetic_order": "none"}, "notes_on_the_results": {"notes": ["Within 1.5 eV of the Fermi level the density of states, per eV and atom and averaged over about 0.1 eV, is highest (1.05) at the upper end of that range. Within 1.5 eV of the Fermi level it is lowest (0.28) at the Fermi level."]}, "run_times": {"this_property": ["Our DFT code, r²SCAN single point with density of states (4 atoms, 14×14×14 k-mesh, 25×25×25 k-mesh for the density of states): 26 s on 16 vCPUs (Intel Xeon)."]}}